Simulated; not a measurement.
{"step": "AlH3(N(CH3)3)* → AlH3* + N(CH3)3*", "face": "RuAl(100)", "about": "Part of a network of reactions for the thermal atomic layer deposition of RuAl on itself. The slab was cut from the crystal at rev-vdW-DF2's lattice (a = 2.993 Å), and is 8.8 Å thick, with its lowest 57% of atoms held and Al outermost. In rev-vdW-DF2 it had the lowest surface energy of 8 endings of 5 low-index faces that aren't polar, each in its smallest cell, at chemical potentials midway between those of the film's equilibria with its two neighbouring solids. In rev-vdW-DF2's tests of this slab with Cl, CO and an adatom, a finer k-mesh than the energies' moved an energy of adsorption by up to 0.02 eV (0.9%), a wider cell (where the site was the same) by 0.02 eV (0.9%), and more held layers by 0.02 eV (1.2%), where the percentages are of those energies' mean size.", "method": "Plane-wave PAW DFT in our DFT code. rev-vdW-DF2 made the structures and vibrations, from starts that learned potentials proposed, and r²SCAN+rVV10, optB88-vdW and RPBE are single points on those structures. optB88-vdW is close kin to rev-vdW-DF2, so their agreement shows little, and RPBE has no dispersion, so it binds large fragments too weakly. A star marks what is adsorbed. Each fragment is alone in its cell on a clean face, where a film that grows is crowded and rough. Energies are electronic, with no zero-point energy unless they say so. The slab is Al48Ru36, with its lowest 48 atoms held, in a cell of 1.07 nm² by 30 Å, with a dipole correction. Its k-mesh is 2×2 shifted for structures and 3×3 for energies, which are extrapolated from a Gaussian smearing of 0.2 eV. Each energy had a search for lower electronic states. rev-vdW-DF2's also tested for a magnet, and the other methods have spin only where it found one. Wavenumbers are with the slab held still, so by the reduced mass the stretch of a bond to one of its atoms is too low, by up to about half where that atom is much the lighter. Reactants and products are each at their lowest found, and apart, from runs that aren't among those timed here. For a metal complex that any cycle doses, a whole silane, H2, O2, O3 and N2O, that is only among the forms in which it lands from the gas. Free molecules and solids were relaxed in rev-vdW-DF2 too, in cells and meshes of their own, and each method has one cutoff for them and the slab. Atoms count as bonded within 1.22 times the sum of their covalent radii plus 0.1 Å, and hollows of different stacking aren't told apart.", "search": "The learned potential PET-MAD began 18 scans and 40 guesses with the bonds half made, and refined the lowest, which it also tried at 24 other places. Another learned potential climbed from 32 copies of the lowest tops. DFT tried 3 of the lowest paths, and a lower one may exist. Moves between sites and conformers are taken to be faster than the step. One calculator jumped between all these structures, which is the likely cause of any warning on its trajectory's energy.", "known_errors": ["Against 15 barriers of small molecules on Ru, Rh, Ir and NiAl, derived from measurements (three are those of functionals that match molecular beams, one of them RPBE), the mean absolute error was 0.41 eV (46% of the mean size) in rev-vdW-DF2, 0.50 (55%) in r²SCAN+rVV10, 0.35 (39%) in optB88-vdW and 0.16 (18%) in RPBE. On average rev-vdW-DF2 put the 7 from the gas 0.56 eV (77%) too low, the 5 splittings on the surface 0.29 eV (31%) too low and the 3 recombinations 0.28 eV (22%) too high. In rev-vdW-DF2, 29 differences between them of over 0.2 eV (0.87 on average) were 58% off, and 86% had the right sign. So rev-vdW-DF2 missed our pass mark (0.2 eV and 25%, with differences under 50% off and 85% right in sign). RPBE met it. Trends between faces are barely tested. No measured case had a halogen, a precursor or a large ligand, or was on Mo or a silicide.", "In all 26 whole reactions that were checked against tabulated enthalpies (of metal halides, carbonyls and RuO₄), all four methods put the way from the gaseous precursor to the film too far uphill, by a mean 1.6 to 1.9 eV a molecule (47% to 57% of the mean size). Their spread doesn't show this error, and how it's shared among the steps is unknown.", "A random 162 steps were searched again on PET-MAD alone, about three times as hard and from another seed. In rev-vdW-DF2 its top was over 0.1 eV lower (about 14% of a typical barrier) in 24, and that much higher in 11. Only 10 of the lower ones were converged saddles that lead to the products, and those were at most 0.5 eV lower.", "As a test of the program alone, VASP made r²SCAN+rVV10 single points on the same structures for 1099 steps of smaller fragments without spin. Its barriers differed from our DFT code's by a mean 0.004 eV (0.6% of their mean size), and by at most 0.03."], "outcome": "The top is a saddle that was converged on DFT's forces, with a negative curvature along its mode. DFT relaxations from its two sides gave the structures before and after it. Those could stop at 0.05 eV/Å, so either may be a shelf and no true minimum.", "top_above_the_reactants_eV": {"rev-vdW-DF2": 0.75, "r²SCAN+rVV10": 0.89, "optB88-vdW": 0.74, "RPBE": 0.61, "range": "0.28 eV, 37% of their mean size (0.15 eV without RPBE)"}, "top_above_the_free_molecule_eV": {"rev-vdW-DF2": -1.35, "r²SCAN+rVV10": -1.44, "optB88-vdW": -1.33, "RPBE": -0.67, "range": "0.77 eV, 64% of their mean size (0.11 eV without RPBE)", "signs": "agree"}, "reaction_energy_eV": {"rev-vdW-DF2": 0.11, "r²SCAN+rVV10": 0.17, "optB88-vdW": 0.09, "RPBE": 0.17, "range": "0.08 eV, 59% of their mean size (0.08 eV without RPBE)", "signs": "agree"}, "rates": {"about": "By transition-state theory, at kT/h over the highest in free energy of the top and the two sides, with no tunnelling, diffusion or count of equivalent paths. Where two fragments meet, a constant is per site, and is to be multiplied by both coverages. The adsorbate's atoms vibrate harmonically on a rigid slab, with imaginary modes and those under 50 cm⁻¹ raised to that, which understates the entropy of what is loosely bound.", "°C": [200, 300, 400], "forward": {"rev-vdW-DF2_zero_point_change_to_the_top_eV": -0.13, "rev-vdW-DF2_prefactor_over_the_top_at_300_°C_per_s": "4.0e+13", "log10_rate_constant_per_s": {"rev-vdW-DF2": [6.8, 8.1, 9.0], "r²SCAN+rVV10": [5.4, 6.9, 7.9], "optB88-vdW": [6.9, 8.2, 9.0], "RPBE": [8.3, 9.3, 10.0], "range": [2.9, 2.4, 2.1], "range_without_RPBE": [1.5, 1.3, 1.1]}}, "backward": {"rev-vdW-DF2_zero_point_change_to_the_top_eV": -0.08, "rev-vdW-DF2_prefactor_over_the_top_at_300_°C_per_s": "2.3e+13", "log10_rate_constant_per_s": {"rev-vdW-DF2": [7.2, 8.3, 9.1], "r²SCAN+rVV10": [6.5, 7.7, 8.6], "optB88-vdW": [7.1, 8.3, 9.1], "RPBE": [9.5, 10.2, 10.7], "range": [3.0, 2.5, 2.1], "range_without_RPBE": [0.7, 0.6, 0.5]}}, "from_the_gas": {"about": "Of an ideal gas that is trapped at every collision, and then either leaves or takes this step, on 15 sites a nm².", "collisions_per_site_and_s_at_10_Pa": [8600.0, 7800.0, 7200.0], "log10_chance_per_collision": {"rev-vdW-DF2": [0.0, 0.0, 0.0], "r²SCAN+rVV10": [0.0, 0.0, 0.0], "optB88-vdW": [0.0, 0.0, 0.0], "RPBE": [0.0, 0.0, -0.1], "range": [0.0, 0.0, 0.1], "range_without_RPBE": [0.0, 0.0, 0.0]}}}, "in_rev-vdW-DF2": {"apart": {"AlH3(N(CH3)3)*": "Al to 4 Al and 1 Ru; H to 1 Al (×3)", "AlH3*": "Al to 4 Al and 1 Ru; H to 1 Al (×2)", "N(CH3)3*": "N to 1 Al"}, "along_the_path": {"before": {"eV_against_the_top_on_the_structures_mesh": -0.77, "parting_Al1–N6_Å": 2.12, "bonded": "Al to 4 Al and 1 Ru; H to 1 Al (×3)"}, "top": {"eV_against_the_top_on_the_structures_mesh": 0.0, "parting_Al1–N6_Å": 4.18, "bonded": "Al to 4 Al and 1 Ru; H to 1 Al (×3)"}, "after": {"eV_against_the_top_on_the_structures_mesh": -0.77, "parting_Al1–N6_Å": 4.86, "bonded": "Al to 4 Al and 1 Ru; N to 1 Al; H to 1 Al (×3)"}}, "at_the_top": {"bonds_to_the_slab_Å": {"Al1–Al(s)": [2.53, 2.62, 2.63, 2.82], "Al1–Ru(s)": [2.56], "H15–Al(s)": [1.81], "H16–Al(s)": [1.91], "H17–Al(s)": [1.88]}, "own_bonds_Å": {"C2–N6": 1.46, "N6–C7": 1.46, "N6–C11": 1.46, "Al1–H15": 1.72, "Al1–H16": 1.74, "Al1–H17": 1.75}, "bader_charge_e": -0.68, "bader_charges_e": {"Al1": 1.88, "C2": 0.34, "N6": -0.97, "C7": 0.32, "C11": 0.33}, "work_function_eV": {"clean": 3.36, "with_it": 3.29}, "d_band_centre_of_the_bonded_atoms_when_clean_eV": -1.24, "largest_move_of_a_slab_atom_Å": 0.22, "wavenumbers_cm-1": "41i 37 45 59 81 96 219 262 269 272 276 286 370 415 417 494 582 668 745 814 878 1021 1025 1030 1076 1079 1136 1163 1252 1254 1302 1321 1374 1385 1385 1416 1420 1424 1429 1439 1450 1453 2815 2820 2831 2938 2943 2955 2987 2991 3004", "structure_Å": "Al1 0.00 0.00 1.51; C2 -1.66 2.35 4.02; H3 -2.60 1.86 3.73; H4 -0.83 1.64 3.86; H5 -1.71 2.59 5.11; N6 -1.45 3.54 3.20; C7 -2.53 4.50 3.41; H8 -2.58 4.86 4.46; H9 -2.39 5.37 2.76; H10 -3.50 4.03 3.16; C11 -0.16 4.15 3.49; H12 -0.07 4.49 4.54; H13 -0.01 5.02 2.83; H14 0.65 3.42 3.29; H15 0.33 -1.65 1.85; H16 1.60 0.52 1.95; H17 -1.69 -0.16 1.93; Ru(s) -0.03 0.17 -1.04; Al(s) -0.48 2.35 0.02; Al(s) 2.15 0.63 0.13; Al(s) -2.22 -0.25 0.13; Al(s) 0.41 -2.06 0.09"}}, "run_times": ["a search for a fragment's poses with the learned potential PET-MAD (101 atoms): 1,274 s on 16 vCPUs (AMD EPYC).", "a search for a step's saddles with the learned potential PET-MAD (101 atoms): 1,861 s on 16 vCPUs (AMD EPYC).", "rev-vdW-DF2 search for a saddle and its ends in our DFT code, with the learned potential PET-MAD choosing the steps, 3 runs (101 atoms): 472 to 1,321 s each on 16 vCPUs (AMD EPYC).", "rev-vdW-DF2 relaxation of a slab in our DFT code (84 atoms): 28 s on 16 vCPUs (AMD EPYC).", "rev-vdW-DF2 single point on a slab in our DFT code, with a search for lower electronic states, 3 runs (84 to 101 atoms): 17 to 400 s each on 16 vCPUs (AMD EPYC).", "r²SCAN+rVV10 single point on a slab in our DFT code, with a search for lower electronic states, 2 runs (84 to 101 atoms): 123 to 183 s each on 16 vCPUs (AMD EPYC).", "optB88-vdW single point on a slab in our DFT code, with a search for lower electronic states, 2 runs (84 to 101 atoms): 52 to 71 s each on 16 vCPUs (AMD EPYC).", "RPBE single point on a slab in our DFT code, with a search for lower electronic states, 2 runs (84 to 101 atoms): 26 to 42 s each on 16 vCPUs (AMD EPYC).", "searches for saddles and their ends with a learned potential, and not DFT (101 atoms): 55 s on one shared H100.", "rev-vdW-DF2 relaxation of a held top in our DFT code, with the learned potential PET-MAD choosing the steps (101 atoms): 97 s on 16 vCPUs (AMD EPYC).", "rev-vdW-DF2 force constants of an adsorbate by finite differences in our DFT code, 3 runs (101 atoms): 503 to 821 s each on 16 vCPUs (AMD EPYC)."]}